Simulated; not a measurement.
{"formula": "CaNiH3", "space_group": "Pm-3m", "property": "relaxed structure and formation energy", "method": {"name": "r²SCAN", "program": "dft", "known_error": "On compounds other than oxides and halides in our tests, it missed measured formation enthalpies by 0.06 eV per atom and volumes by 1.6% on average. Its competing phases and elements may have used one too. Put on one zero, their energies agreed within 0.13 meV per atom in nine of ten, but about one magnetic run in fifty ended in another state."}, "notes": ["A learned potential took the relaxation's first steps, and DFT finished it. No distortion of lower symmetry was looked for, except any that an order of spins or orbitals brings, so the crystal may be unstable against one.", "The hull is built from a list of measured and predicted phases of these elements, in the same method. Most of those were relaxed by a learned potential and then loosely by DFT, which in a few left the potential's cell as it was.", "In our tests the cohesive energies of 22 transition metals missed by 0.4 eV per atom on average, and a compound carries its elements' errors in proportion.", "The states at the Fermi level are averaged over about 0.1 eV.", "The formation energy leaves out zero-point energy, which matters with so much hydrogen.", "The formation energy is relative to fcc Ca, ferromagnetic fcc Ni and H₂ molecules.", "Our list of phases has no other structure of this formula, so none was compared."], "values": {"formation_energy_eV_per_atom": -0.518, "energy_above_hull_meV_per_atom": 0, "cohesive_energy_eV_per_atom": 3.27, "band_gap_eV": 0.0, "states_at_fermi_level_per_eV_per_atom": 0.16, "unenhanced_sommerfeld_coefficient_mJ_per_K2_per_mol_of_atoms": 0.38, "density_g_per_cm3": 3.94, "volume_Å3_per_atom": 8.57, "magnetic_order": "none", "dimensions_of_bonding": 3, "is_polar": false, "nearest_neighbours_Å": {"Ni–H": 1.75, "Ca–H": 2.47}, "neighbours": {"Ca": "12 H at 2.47 Å [CaH₁₂ cuboctahedron]", "Ni": "6 H at 1.75 Å [NiH₆ octahedron]", "H": "2 Ni at 1.75 Å (180° apart) and 4 Ca at 2.47 Å"}, "shortest_distances_of_other_pairs_Å": {"Ca–Ni": 3.03, "Ca–Ca": 3.5, "Ni–Ni": 3.5}, "lowest_mixture_of_other_formulas": [{"formula": "Ca3Ni2H9", "space_group": "P-3m1", "share_of_atoms": 0.933, "formation_energy_eV_per_atom": -0.532, "structure_is_from": "Alexandria"}, {"formula": "Ni", "share_of_atoms": 0.067}], "energy_above_that_mixture_meV_per_atom": -22}, "measured": ["Measured at an unlisted temperature: a = 3.551 Å (Sato et al., Journal of Solid State Chemistry 178, 3381, 2005; COD 1528847). That crystal had deuterium in place of hydrogen. The relaxed volume is 4.3% smaller.", "Measured: volume 8.96 Å³/atom (diffraction)."], "structure": {"cell": {"a": 3.499}, "sites": [["Ca", "1a", 0, 0, 0], ["Ni", "1b", 0.5, 0.5, 0.5], ["H", "3c", 0, 0.5, 0.5]], "relaxed_in": "r²SCAN", "before_relaxation": {"source": "a measured one, of the deuterated compound, from the Crystallography Open Database", "space_group": "Pm-3m", "cell": {"a": 3.551}, "sites": [["Ca", "1a", 0, 0, 0], ["Ni", "1b", 0.5, 0.5, 0.5], ["H", "3c", 0, 0.5, 0.5]]}}, "notes_on_the_results": {"notes": ["The relaxed crystal is itself among the listed phases, one from the Materials Project, and the Materials Project or the COD lists a sample in its space group.", "No lower state came from starting with parallel or opposed spins. The first, coarse run had moments, which died in the relaxation."]}, "run_times": {"relaxation_and_ground_state": ["r²SCAN single point, 9 runs: from 4 s (5 atoms, 686 k-points, spin-polarised, light settings) to 6 s (10 atoms, 432 k-points, spin-polarised, light settings) on 4 vCPUs (AMD EPYC), summing to 44 s.", "r²SCAN relaxation, 2 runs (5 atoms, 864 k-points, spin-polarised, 4 steps): 9 to 12 s each on 4 vCPUs.", "r²SCAN single point with band energies (5 atoms, 11×11×11 k-mesh, bands at 176 k-points): 7 s on 4 vCPUs (Intel Xeon).", "Together these used 4.8 vCPU-minutes."]}}